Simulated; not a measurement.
{"formula": "YbRh2", "space_group": "Fd-3m", "property": "phonon-limited electrical resistivity", "method": {"name": "An attempt at harmonic phonons and their coupling to each spin's electrons by linear response in PBEsol, without spin–orbit coupling", "program": "dft", "known_error": "It leaves out magnons and disorder of the spins, and in our tests it gave 0.24 to 0.79 times the measured resistivities of seven magnets that are ordered at 300 K, and Fe's current a polarisation of 21%, against 77% measured in a film (arXiv:2412.20531), but no crystal in those tests has f electrons among its bands."}, "notes": ["It's in PBEsol since we don't run r²SCAN's linear response on magnets.", "The remaining notes are on the crystal's structure and ground state.", "r²SCAN binds trivalent Yb too weakly, by about 0.6 eV for each Yb atom beyond its usual error, and divalent YbCl₂ by 0.4, in our tests against measurement. It also puts Yb's filled 4f levels too high, which narrows the gap of a compound of divalent Yb or closes it.", "r²SCAN can give a metal moments that are too large, or that the real one lacks, and can choose the wrong order."], "caution": "Some of these results are doubtful; see the notes after them.", "values": {"resistivity_300K_microohm_cm": null}, "structure": {"origin_choice": 2, "cell": {"a": 7.462}, "sites": [["Yb", "8a", 0.125, 0.125, 0.125], ["Rh", "16d", 0.5, 0.5, 0.5]], "relaxed_in": "r²SCAN", "starting_structure": "a measured one from the Crystallography Open Database"}, "ground_state": {"method": "r²SCAN", "program": "dft", "energy_above_hull_meV_per_atom": 0, "magnetic_order": "antiferromagnetic"}, "notes_on_the_results": {"notes": ["No value is given. PBEsol loses or turns 56% of its moments, so the response would be of another state than the ground state's. Either state may be the real one. PBEsol treats the f electrons of Yb as ordinary band electrons, which is wrong where they are nearly localised.", "Its moments change by 118% with the smearing and k-points of the linear response, so they are too fragile for it.", "The run wasn't on the structure given, but on the one to which it relaxes again in PBEsol."]}, "run_times": {"this_property": ["PBEsol single point (12 atoms, 75 k-points, spin-polarised): 16 s on 4 vCPUs (Intel Xeon).", "PBEsol single point (12 atoms, 490 k-points, spin-polarised): 38 s on 16 vCPUs (Intel Xeon).", "PBEsol relaxation (12 atoms, 245 k-points, spin-polarised, 5 steps): 27 s on 16 vCPUs (Intel Xeon).", "PBEsol DFPT electron–phonon coupling with its ground state and Boltzmann resistivity, out of memory (12 atoms, 216 k-points, 8-point q-mesh, spin-polarised): 2.6 h on 60 vCPUs (Intel Xeon).", "Together these used 159 vCPU-hours."]}}